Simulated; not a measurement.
{"formula": "Ti2SnC", "space_group": "P6_3/mmc", "property": "the elastic constants, and the bulk, shear and Young's moduli", "method": {"name": "small strains, starting from the crystal as relaxed in BEEF-vdW", "program": "VASP 6.6.1", "run_in": "BEEF-vdW", "as_run": ["VASP strained the relaxed crystal, in BEEF-vdW."], "in_general": "The cell is strained slightly along each independent direction, its atoms are relaxed, and the elastic constants are read from the stresses, in the ground state's own method and magnetic order. The moduli are Hill's means for a dense polycrystal at 0 K. They say how a perfect crystal gives at first, and nothing of when it yields or breaks. Our DFT code, VASP or ABINIT gives the forces and stresses, and our own scripts fit the constants to them. Outside our DFT code they also relax the atoms, and they correct VASP's stress for its cutoff."}, "notes": ["VASP strained the relaxed crystal, in BEEF-vdW."], "values": {"bulk_modulus_in_GPa": 134, "shear_modulus_in_GPa": 93, "Young's_modulus_in_GPa": 226}, "structure": {"cell": {"a": 3.177, "c": 13.795}, "sites": [["Ti", "4f", "1/3", "2/3", 0.5806], ["Sn", "2c", "1/3", "2/3", 0.25], ["C", "2a", 0, 0, 0]], "relaxed_in": "BEEF-vdW", "starting_structure": "a calculated one from the Materials Project"}, "notes_on_the_results": {"notes": ["Elastic constants in GPa (atoms relaxed under strains of about 2%, x along a and y in the plane of a and b): C₁₁ = 257, C₁₂ = 79.3, C₁₃ = 69.5, C₃₃ = 257, C₄₄ = 95.5.", "A polycrystal, by Hill's mean: bulk modulus 134 GPa, shear modulus 92.8 GPa, Young's modulus 226 GPa, Poisson's ratio 0.22."]}, "run_times": {"this_calculation": ["The learned potential PET-OMat, finite-difference Hessian to precondition DFT's relaxation, 4 runs (8 atoms): 7 to 9 s each on 4 vCPUs (AMD EPYC), summing to 34 s.", "VASP, BEEF-vdW relaxation in a fixed cell for the elastic constants, 4 runs (8 atoms, 2,205 k-points, 3 steps): 8.9 to 46 min each on 16 vCPUs (AMD EPYC), summing to 1.7 h.", "Together these used 27 vCPU-hours."]}}